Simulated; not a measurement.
{"subject": "InP with Tl on 1.56% of the In sites (3.1×10²⁰ cm⁻³)", "series": ["Dopants on 1.56% of the In sites of InP (3.1×10²⁰ cm⁻³)", "Tl on In in InP"], "host": {"name": "InP", "space_group": "F-43m", "conventional_vectors_ang": {"a": [5.886, 0.0, 0.0], "b": [0.0, 5.886, 0.0], "c": [0.0, 0.0, 5.886]}, "about": "Its lattice was relaxed beforehand in our DFT code, with r²SCAN+rVV10.", "conduction_edge_at": "Γ", "valence_edge_at": "Γ"}, "cell": {"about": "One neutral dopant in a periodic cell with the undoped lattice, so the dopants form an ordered array, all of them substitutional, with no pairs, clusters or compensating defects. It doesn't show whether so much can be dissolved, or how much of it would be active in a real sample. In particular, one neutral dopant can't form a negative DX centre by taking another's electron.", "formula": "In63P64Tl", "nearest_dopants_apart_ang": 16.6, "vectors_ang": [[0.0, 11.771, 11.771], [11.771, 0.0, 11.771], [11.771, 11.771, 0.0]]}, "structure": {"method": "r²SCAN in VASP 6.6.1 (our patched build), on a k-mesh of 3×3×3, through Γ, with our own optimiser. PBEsol first relaxed 6 starts with no symmetry in a cell of 64 atoms: the dopant on its site, with its neighbours moved out or in, with a bond broken in either of two ways, and shaken. r²SCAN then relaxed the lowest few there, each with the symmetry that it nearly had, and the best once more with no symmetry and a bond stretched. The lowest, and up to three others that might be lower at this concentration, were then relaxed in this cell. A form with less symmetry is taken only if it's lower by about 0.03 eV. In r²SCAN, a dopant whose valence differs from the replaced atom's began with a moment, and unless one is given lost it, or was lower without it. A hybrid's own relaxation, which wasn't run, might trap a carrier that this leaves free.", "site": "In site, beside 4 P", "point_group": "-43m", "keeps_the_site's_symmetry": true, "dopant's_move_ang": 0.0, "bonds_ang": ["P 2.593", "P 2.593", "P 2.593", "P 2.593"], "the_replaced_atom's_bonds_ang": ["P 2.549", "P 2.549", "P 2.549", "P 2.549"], "atoms_near_the_dopant_ang": ["Tl 0.000 0.000 0.000", "P 1.497 -1.497 -1.497", "P -1.497 1.497 -1.497", "P -1.497 -1.497 1.497", "P 1.497 1.497 1.497", "In 2.950 2.950 -0.003", "In -2.950 -2.950 -0.003", "In 2.950 -0.003 2.950", "In 0.003 -2.950 2.950", "In -2.950 -0.003 -2.950", "In 0.003 2.950 -2.950", "In -0.003 2.950 2.950", "In -2.950 0.003 2.950", "In -2.950 2.950 0.003", "In -0.003 -2.950 -2.950", "In 2.950 0.003 -2.950", "In 2.950 -2.950 0.003"]}, "lattice_strain": {"method": "r²SCAN in VASP 6.6.1 (our patched build): the doped cell's stress, less the undoped cell's and corrected for the plane waves' cutoff and the forces left on its atoms, over the host's stiffness. This is the strain that would free the cell, to first order, averaged over the dopant's orientations. It includes the free carriers' own effect. The bands below are at the undoped lattice, and the gap's further change is the undoped host's under this strain, in r²SCAN.", "known_error": "Against measured lattices, for 17 dopants in Si, Ge, diamond, GaAs, GaSb and two oxides, the median error in the strain over the dopants' density was 0.25 Å³, or 9%, with every sign right, which passed our check. In those oxides, Nb's in SrTiO₃ was 1% too large, and Sn's in In₂O₃ 37% too small. It has no layered host.", "mean_linear_strain_percent": 0.034, "linear_strain_over_the_dopants'_density_ang3": 1.11, "gap's_further_change_eV": -0.006}, "bands": {"method": "Each method is a self-consistent run in VASP 6.6.1 (our patched build) on the structure above, with a Gaussian smearing of 0.08 eV and no spin–orbit coupling. Our own script unfolds its orbitals by projecting them on the host's Bloch states. A doped cell's band edge is where most of the weight of the host's edge state has gone, so the dopant's own states may lie in the gap beyond it. Where the dopant splits degenerate states, an edge or valley is the mean of those that fold onto one k-point of the cell. Changes are from the same cell with no dopant, and an edge's own shift is against the mean potential at the cores of the host's atoms beyond the dopant's neighbours. A share on an atom is that of the weight within all the atoms' spheres. Carriers count as free where over half of their orbital (or 35%, if that gives a whole number of them) lies on the host's few states nearest the edge, or nearly all on its nearest dozen, and the edge itself holds some. Two filled orbitals that share one such state evenly count as one. The plane waves reach 330 eV, with the PAW files In_d_GW, P_GW and Tl_d_GW. The array folds host states near the conduction edge onto each other, and the dopant's self-consistent potential mixes them. The scattering potential is the root-mean-square matrix element between those that first become nearly level, about 0.88 eV from the edge and 0.93 Å⁻¹ apart, times the cell's volume. Where a second band is nearly level at the same wavevector, the mean includes the element with it too, which may be zero by symmetry. In the Born approximation the rate of scattering between them goes as its square. It isn't a mobility, and says nothing of scattering between other states. It's left out where the dopant mixes them strongly with further levels.", "known_error": "For 11 isovalent dopants in tetrahedral hosts and In₂O₃, HSE06's change of gap, with the lattice free, always had the measured sign, and a median error of 0.02 eV, or 18% (15 to 34% in the meta-GGAs). It missed our check on the differences between one host's dopants. In our tests on F in ZnO and Al in Si, a cutoff of 620 eV with finer grids moved the meta-GGAs' change of gap, Fermi level and mass by at most 1%. For Al in 54 atoms of Si, a finer k-mesh moved HSE06's by 3%, 1% and under 1%. The array's shape matters. For 147 dopants in two shapes of cell, scaled to one concentration, r²SCAN's change of gap differed by a median of 0.012 eV (28% of it), and for one in ten by over 0.04 eV, or more than its own size. ", "r²SCAN, a meta-GGA": {"k_mesh": "3×3×3, through Γ", "spin": "It was run without spin.", "outcome": "It gives no free carriers.", "gap_change_eV": -0.032, "conduction_edge": {"shift_eV": -0.024, "weight_kept_percent": 99, "on_the_dopant_percent": 1.8}, "valence_edge": {"shift_eV": 0.008, "weight_kept_percent": 100, "on_the_dopant_percent": 0.5}, "gap_between_the_cell's_filled_and_empty_bands_at_the_k_points_run_eV": 1.045, "conduction_band_at_the_level_that_one_electron_for_each_dopant_would_reach": {"slope_over_the_undoped_band's": 0.97, "at_each_pair_of_k_points": [0.97, 0.97, 0.98, 0.96], "with_only_the_seven_nearest_put_down_to_the_array": 0.97, "with_the_array's_own_slowing": 0.95, "weight_kept_percent": 98, "on_the_dopant_percent": 6.4, "mostly_in_its_shell": "s", "on_the_replaced_atom_when_undoped_percent": 0.9}, "scattering_potential_for_electrons_eV_ang3": 76.0}, "TASK, a meta-GGA made for band gaps": {"k_mesh": "3×3×3, through Γ", "spin": "It was run without spin.", "outcome": "It gives no free carriers.", "gap_change_eV": -0.058, "conduction_edge": {"shift_eV": -0.049, "weight_kept_percent": 93, "on_the_dopant_percent": 4.9}, "valence_edge": {"shift_eV": 0.009, "weight_kept_percent": 100, "on_the_dopant_percent": 0.5}, "gap_between_the_cell's_filled_and_empty_bands_at_the_k_points_run_eV": 1.756, "conduction_band_at_the_level_that_one_electron_for_each_dopant_would_reach": {"slope_over_the_undoped_band's": 1.08, "at_each_pair_of_k_points": [1.07, 1.08, 1.08], "with_only_the_seven_nearest_put_down_to_the_array": 1.08, "with_the_array's_own_slowing": 1.08, "weight_kept_percent": 95, "on_the_dopant_percent": 8.6, "mostly_in_its_shell": "s", "on_the_replaced_atom_when_undoped_percent": 0.9}}, "LAK, a meta-GGA made for gaps and bonding": {"k_mesh": "3×3×3, through Γ", "spin": "It was run without spin.", "outcome": "It gives no free carriers.", "gap_change_eV": -0.044, "conduction_edge": {"shift_eV": -0.035, "weight_kept_percent": 97, "on_the_dopant_percent": 3.0}, "valence_edge": {"shift_eV": 0.009, "weight_kept_percent": 100, "on_the_dopant_percent": 0.6}, "gap_between_the_cell's_filled_and_empty_bands_at_the_k_points_run_eV": 1.556, "conduction_band_at_the_level_that_one_electron_for_each_dopant_would_reach": {"slope_over_the_undoped_band's": 1.02, "at_each_pair_of_k_points": [1.03, 1.03, 1.05, 1.0], "with_only_the_seven_nearest_put_down_to_the_array": 1.02, "with_the_array's_own_slowing": 1.02, "weight_kept_percent": 98, "on_the_dopant_percent": 10.0, "mostly_in_its_shell": "s", "on_the_replaced_atom_when_undoped_percent": 0.9}, "scattering_potential_for_electrons_eV_ang3": 120.0}, "no_result": {"HSE06": "It wasn't run in this cell."}, "agreement": "The methods agree on the number of free carriers. At the undoped lattice the gap narrows in r²SCAN, TASK and LAK."}, "run_times": ["PBEsol relaxation of a doped cell in VASP, 6 runs (64 atoms): 241 to 458 s each on 8 vCPUs (AMD EPYC).", "r²SCAN relaxation of a doped cell in VASP (64 atoms): 586 s on 16 vCPUs (AMD EPYC).", "r²SCAN relaxation of a doped cell in VASP, 2 runs (64 to 128 atoms): 1,643 to 3,044 s each on 32 vCPUs (AMD EPYC).", "r²SCAN bands of the doped cell in VASP (128 atoms): 3,024 s on 32 vCPUs (Intel Xeon).", "r²SCAN bands of the undoped cell in VASP (128 atoms): 4,084 s on 32 vCPUs (AMD EPYC).", "TASK bands of the doped cell in VASP (128 atoms): 3,182 s on 32 vCPUs (AMD EPYC).", "TASK bands of the undoped cell in VASP (128 atoms): 3,160 s on 32 vCPUs (AMD EPYC).", "LAK bands of the doped cell in VASP (128 atoms): 5,159 s on 32 vCPUs (AMD EPYC).", "LAK bands of the undoped cell in VASP (128 atoms): 3,393 s on 32 vCPUs (AMD EPYC).", "r²SCAN stress of the doped cell in VASP (128 atoms): 2,802 s on 32 vCPUs (AMD EPYC).", "r²SCAN stress of the undoped cell in VASP (128 atoms): 2,832 s on 32 vCPUs (AMD EPYC)."]}